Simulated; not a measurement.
{"formula": "HgF2", "space_group": "Fm-3m", "property": "Seebeck coefficient against doping and temperature", "of": {"carriers": "electrons"}, "method": {"name": "Boltzmann equation at a constant relaxation time, on HSE06's bands with spin–orbit coupling, as our own script fitted them to its levels and r²SCAN's", "program": "The DFT code and BoltzTraP2 26.3.1", "known_error": "In our only tests with gaps over 1 eV in r²SCAN, on three oxides and TiCoSb, whose gaps reach 2.2 eV, it fell short of all 14 measured coefficients, typically by a third."}, "notes": ["BoltzTraP2 interpolated the bands from 61 k-points that symmetry leaves distinct, and misses further points near the edges by about 1 meV.", "Each mass is that of one parabolic band with as many electrons and the same conductivity or Seebeck coefficient.", "While one sign of carrier conducts, the coefficient depends on how the relaxation time changes with energy, and not on its length. The second set of values has scattering in proportion to the density of states, which in doped crystals missed measurements by more, nearly always falling short, and sometimes had the wrong sign.", "The highest power factor is sought among the dopings of 10¹⁷ to 10²¹ per cm³ that give the coefficient the carriers' own sign, and leave the Fermi level within 0.5 eV of the gap.", "Doping only moves the Fermi level in the static crystal's bands, which is crude at 10²¹ per cm³. Phonon drag and polarons are left out, and whether the crystal can be so doped or so heated isn't calculated.", "The remaining notes are on the crystal's structure and ground state.", "The gap of a halide in r²SCAN is typically 25 to 35% too narrow, by our tests.", "With spin–orbit coupling a gap in r²SCAN is usually too narrow, so it needn't be nearer the real one than the gap without."], "caution": "Some of these results are doubtful; see the notes after them.", "values": {"net_doping_per_cm3": [1e+18, 1e+19, 1e+20, 1e+21], "seebeck_coefficient_microvolt_per_K": {"300 K": [-357, -172, -49, null], "600 K": [-447, -254, -93, null], "900 K": [-501, -305, -130, null]}, "seebeck_coefficient_with_scattering_by_density_of_states_microvolt_per_K": {"300 K": [-309, -132, -30, null], "600 K": [-399, -208, -62, null], "900 K": [-451, -257, -91, null]}, "conductivity_over_relaxation_time_1e18_per_ohm_m_s": {"300 K": [0.08, 0.79, 7.5, null], "600 K": [0.078, 0.78, 7.4, null], "900 K": [0.076, 0.76, 7.3, null]}, "fermi_level_above_the_conduction_band_bottom_eV": {"300 K": [-0.04, 0.03, 0.22, null], "600 K": [-0.14, -0.01, 0.21, null], "900 K": [-0.26, -0.07, 0.19, null]}, "conductivity_mass_in_electron_masses": {"300 K": [0.35, 0.35, 0.38, null], "600 K": [0.36, 0.36, 0.38, null], "900 K": [0.37, 0.37, 0.39, null]}, "seebeck_mass_in_electron_masses": {"300 K": [0.35, 0.35, 0.35, null], "600 K": [0.35, 0.35, 0.36, null], "900 K": [0.35, 0.35, 0.36, null]}, "highest_power_factor_over_relaxation_time_1e10_W_per_m_K2_s": {"300 K": 2.4, "600 K": 6.8, "900 K": 12}, "doping_at_that_power_factor_per_cm3": {"300 K": 2e+19, "600 K": 5e+19, "900 K": 1e+20}, "seebeck_coefficient_at_that_power_factor_microvolt_per_K": {"300 K": -134, "600 K": -134, "900 K": -132}, "gap_of_these_bands_eV": 2.48}, "structure": {"cell": {"a": 5.547}, "sites": [["Hg", "4a", 0, 0, 0], ["F", "8c", 0.25, 0.25, 0.25]], "relaxed_in": "r²SCAN", "starting_structure": "a measured one from the Crystallography Open Database"}, "ground_state": {"method": "r²SCAN", "program": "dft", "energy_above_hull_meV_per_atom": 0, "magnetic_order": "none"}, "notes_on_the_results": {"notes": ["The bands are r²SCAN's, corrected by a fit to HSE06's own levels at 64 k-points. Near the edges the fit misses a point that is left out of it by about 1 meV, on average.", "The bands have a gap of 2.48 eV, against a gap of 1.07 eV in r²SCAN with spin–orbit coupling.", "Within 0.3 eV of their bottom, the conduction bands have minima at Γ (one valley).", "A null Seebeck coefficient at one doping is where the Fermi level would lie over 0.5 eV beyond the gap, which wasn't calculated."]}, "run_times": {"this_property": ["r²SCAN+SOC single point with band energies, 4 runs (3 atoms, 6×6×6 k-mesh): from 5 s (bands at 8 k-points) to 8 s (bands at 45 k-points) on 4 vCPUs, summing to 27 s.", "Gaussian-process model of a hybrid's correction to the bands, 3 runs: 1 to 2 s each on 4 vCPUs (AMD EPYC), summing to 5 s.", "HSE06+SOC single point with band energies, 2 runs (3 atoms, 6×6×6 k-mesh, light settings): 17 s (bands at 20 k-points) and 20 s (bands at 28 k-points) on 16 vCPUs (AMD EPYC).", "BoltzTraP2, band interpolation and Boltzmann transport (3 atoms, 4 bands, 61 irreducible k-points): 10 s on 4 vCPUs (AMD EPYC).", "BoltzTraP2, band interpolation and search for valleys (3 atoms, 4 bands, 61 irreducible k-points): 4 s on 4 vCPUs (AMD EPYC).", "Together these used 13 vCPU-minutes."]}}